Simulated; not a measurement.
{"material": "amorphous Si₂N₂O", "defect": "H in place of N", "method": "These results are calculated by density functional theory, in the hybrid HSE06 unless a key names another functional. The film is modelled by 6 periodic cells, with no surface, which were chosen from 32 for a low energy, a wide gap and few dangling bonds. First the learned potential PET-MAD-S 1.6 quenched 1 from the melt at about 60 K/ps, with springs to keep hot anions from pairing; learned NEP potentials quenched 5 from the melt at about 4 K/ps and a chosen density, with springs against gas molecules, and the learned PET-MAD-S 1.6 annealed those. r²SCAN then aged each by keeping whichever of over 100 local disturbances lowered it, and r²SCAN+rVV10 relaxed it to zero stress. Plain r²SCAN then relaxed its atoms once more. Each site is a random N atom of a cell. The film only relaxes about the defect, and isn't melted or annealed with it, so an impurity that was there during growth may be bonded otherwise. Our plane-wave PAW DFT code relaxed each charge at fixed volume and spin, first in r²SCAN (500 eV) from distorted starts and from the neighbouring charges' structures, and then in HSE06 (450 eV) from the best of those, at the k-point (¼, ¼, ¼), with Γ too for the band edges. Spin–orbit coupling and zero-point motion are left out. Charged cells have Kumagai and Oba's correction, and vertical levels that of Gake et al., both in our own code, with the film's dielectric constants from perturbation theory in r²SCAN, at Γ in one to three of its cells.", "known_error": "In our tests, mostly on vacancies, H and main-group guests in oxides and nitrides, a site's thermodynamic level in HSE06 moved by 0.05 eV in VASP at the same structures (root mean square), by 0.2 in a cell four times as large, and by 0.2 with 60% more starts, which moved a mean of six sites by 0.1. Most hardly moved, and a few by 1 eV or more. Those starts moved HSE06's vertical levels by 0.4 eV, and formation energies in both HSE06 and r²SCAN by 0.2, apart from two sites in Si₃N₄. Where we compared them, HSE06's gaps of such cells lay from about 1.5 eV under measured ones (SiO₂ and AlN) to about 1 over (Nb₂O₅), so whether a level near an edge is in a real film's gap isn't settled.", "check_against_measurements": "We found no measured level of an identified defect in an amorphous nitride. In HSE06, eleven vertical levels in amorphous oxides were 0.9 eV from measured absorption, photoemission and detrapping energies (root mean square), which misses our bar of 0.6, though an absorption also has the attraction that these leave out. The error in a change was 1.2 eV, against 2.1 for predicting none. HSE06's thermodynamic levels in two silicate glasses failed against redox potentials in melts: under 80% of pairs were in order, and changes were worse than predicting none. A melt compensates each charge and these cells don't, and the errors follow the defect's charge, by about 1 eV for each unit.", "warnings": ["Some of these results are doubtful; see the notes after them."], "definitions": "A level is the Fermi level at which two relaxed charges are equal in energy, whatever barrier lies between them. A vertical level keeps the atoms of its first charge, and has no attraction between electron and hole. Each method's edges are its own highest filled and lowest empty levels of the same cell with nothing added. They can be tail states, and they and the film's own traps can lie on the miscoordinated atoms that a fast quench leaves. U is the level at which a charge gains an electron less that at which it loses one. It is given only at sites where every carrier is on or beside the defect, so its mean needn't be the difference of the mean levels. A carrier counts as spread if under about half of it lies in a sphere of 15 atoms' volume. So small a cell can't hold a shallow, hydrogen-like state. A state with no unpaired electron is spin-restricted. Each method has its own state of each charge, which is the lowest that it found, except that one with a spread carrier has to be 0.7 eV lower to count, and one with a carrier trapped elsewhere 0.5 eV. Charges that weren't tried can be lower, as the film itself can trap further carriers. A bond is any contact within 0.45 Å of the covalent radii's sum that no third atom bridges at over 80°. Formation energies have the Fermi level at the method's own valence edge, and exchange atoms with H₂ molecules and N₂ molecules. They leave out what the glass itself gained, where undoing the defect shows a gain.", "charges_tried": ["+2", "+1", "0", "−1"], "sites": 6, "levels": [{"charges": "+2/+1", "above_valence_edge_in_hse06_ev": {"mean": 1.59, "standard_deviation": 0.57, "sites": 6}, "below_conduction_edge_in_hse06_ev": {"mean": 3.1, "standard_deviation": 0.76, "sites": 6}, "above_valence_edge_by_site_in_hse06_ev": [0.88, 1.28, 1.69, 1.46, 1.63, 2.59], "above_valence_edge_where_all_carriers_are_on_or_beside_the_defect_in_hse06_ev": {"mean": 1.39, "standard_deviation": 0.33, "sites": 5}, "above_valence_edge_in_r2scan_ev": {"mean": 0.88, "standard_deviation": 0.58, "sites": 6}, "notes_on_hse06": ["At 5 of the 6 sites the spin changes on the atoms beside the H, and hardly on the H itself.", "At 1 of the 6 sites a carrier lies mainly on the film's atoms beyond the defect's first neighbours at charge +1, in a trap that the film has anyway or that the defect made."]}, {"charges": "+1/0", "above_valence_edge_in_hse06_ev": {"mean": 1.42, "standard_deviation": 0.9, "sites": 6}, "below_conduction_edge_in_hse06_ev": {"mean": 3.26, "standard_deviation": 0.93, "sites": 6}, "above_valence_edge_by_site_in_hse06_ev": [0.47, 0.95, 0.44, 2.2, 2.42, 2.06], "above_valence_edge_where_all_carriers_are_on_or_beside_the_defect_in_hse06_ev": {"mean": 1.3, "standard_deviation": 0.95, "sites": 5}, "above_valence_edge_in_r2scan_ev": {"mean": 0.85, "standard_deviation": 0.89, "sites": 6}, "notes_on_hse06": ["At 5 of the 6 sites the spin changes on the atoms beside the H, and hardly on the H itself.", "At 1 of the 6 sites a carrier lies mainly on the film's atoms beyond the defect's first neighbours at charge +1, in a trap that the film has anyway or that the defect made."]}, {"charges": "0/−1", "above_valence_edge_in_hse06_ev": {"mean": 3.79, "standard_deviation": 0.62, "sites": 6}, "below_conduction_edge_in_hse06_ev": {"mean": 0.9, "standard_deviation": 0.52, "sites": 6}, "above_valence_edge_by_site_in_hse06_ev": [4.77, 2.91, 3.84, 4.07, 3.44, 3.69], "above_valence_edge_where_all_carriers_are_on_or_beside_the_defect_in_hse06_ev": {"mean": 3.9, "standard_deviation": 0.76, "sites": 4}, "above_valence_edge_in_r2scan_ev": {"mean": 3.07, "standard_deviation": 0.61, "sites": 6}, "notes_on_hse06": ["At 4 of the 6 sites the spin changes on the atoms beside the H, and hardly on the H itself.", "At 2 of the 6 sites a carrier lies mainly on the film's atoms beyond the defect's first neighbours at charge −1, in a trap that the film has anyway or that the defect made."]}, {"charges": "+2/0", "above_valence_edge_in_hse06_ev": {"mean": 1.51, "standard_deviation": 0.64, "sites": 6}, "below_conduction_edge_in_hse06_ev": {"mean": 3.18, "standard_deviation": 0.75, "sites": 6}, "above_valence_edge_by_site_in_hse06_ev": [0.68, 1.11, 1.07, 1.83, 2.02, 2.32], "above_valence_edge_in_r2scan_ev": {"mean": 0.86, "standard_deviation": 0.63, "sites": 6}}], "vertical_levels": [{"from_charge": "+2", "to_charge": "+1", "above_valence_edge_in_hse06_ev": {"mean": 3.07, "standard_deviation": 0.28, "sites": 4}, "below_conduction_edge_in_hse06_ev": {"mean": 1.62, "standard_deviation": 0.37, "sites": 4}, "above_valence_edge_by_site_in_hse06_ev": [3.13, 2.76, 2.96, 3.42, null, null], "notes_on_hse06": ["At 2 of the 6 sites there is no value, as a carrier lay away from the defect, the orbital nearest the gap wasn't the defect's, the changed state wasn't found on it, or a calculation failed. The mean leaves such sites out."]}, {"from_charge": "+1", "to_charge": "+2", "above_valence_edge_in_hse06_ev": {"mean": -0.3, "standard_deviation": 0.17, "sites": 4}, "below_conduction_edge_in_hse06_ev": {"mean": 4.88, "standard_deviation": 0.23, "sites": 4}, "above_valence_edge_by_site_in_hse06_ev": [null, -0.06, -0.46, -0.36, -0.3, null], "notes_on_hse06": ["At 2 of the 6 sites there is no value, as a carrier lay away from the defect, the orbital nearest the gap wasn't the defect's, the changed state wasn't found on it, or a calculation failed. The mean leaves such sites out.", "At 4 of the 6 sites it lies within the valence band."]}, {"from_charge": "+1", "to_charge": "0", "above_valence_edge_in_hse06_ev": {"mean": 2.92, "standard_deviation": 0.72, "sites": 5}, "below_conduction_edge_in_hse06_ev": {"mean": 1.78, "standard_deviation": 0.87, "sites": 5}, "above_valence_edge_by_site_in_hse06_ev": [1.83, 3.37, 2.54, 3.35, 3.5, null], "notes_on_hse06": ["At 1 of the 6 sites there is no value, as a carrier lay away from the defect, the orbital nearest the gap wasn't the defect's, the changed state wasn't found on it, or a calculation failed. The mean leaves such sites out."]}, {"from_charge": "0", "to_charge": "+1", "above_valence_edge_in_hse06_ev": {"mean": 0.72, "standard_deviation": 0.73, "sites": 3}, "below_conduction_edge_in_hse06_ev": {"mean": 3.98, "standard_deviation": 0.66, "sites": 3}, "above_valence_edge_by_site_in_hse06_ev": [null, null, null, 0.99, 1.27, -0.11], "notes_on_hse06": ["At 3 of the 6 sites there is no value, as a carrier lay away from the defect, the orbital nearest the gap wasn't the defect's, the changed state wasn't found on it, or a calculation failed. The mean leaves such sites out.", "At 1 of the 6 sites it lies within the valence band."]}, {"from_charge": "−1", "to_charge": "0", "above_valence_edge_in_hse06_ev": {"mean": 2.57, "standard_deviation": 0.79, "sites": 4}, "below_conduction_edge_in_hse06_ev": {"mean": 2.12, "standard_deviation": 0.66, "sites": 4}, "above_valence_edge_by_site_in_hse06_ev": [3.51, 1.59, 2.58, 2.61, null, null], "notes_on_hse06": ["At 2 of the 6 sites there is no value, as a carrier lay away from the defect, the orbital nearest the gap wasn't the defect's, the changed state wasn't found on it, or a calculation failed. The mean leaves such sites out."]}], "u_by_charge_in_hse06_ev": {"+1": {"mean": -0.09, "standard_deviation": 0.86, "sites": 5}, "0": {"mean": 2.88, "standard_deviation": 1.17, "sites": 4}}, "states_in_hse06": [{"charge": "+2", "sites_where_it_is_the_lowest_of_the_charges_tried_somewhere_in_the_gap": 6, "sites_by_unpaired_electrons": {"0": 6}, "bonds_of_the_added_H": {"Si": {"mean_number": 1.3, "mean_length_angstrom": 1.55}}, "formation_energy_in_hse06_ev": {"mean": 0.45, "standard_deviation": 1.35, "sites": 6}, "formation_energy_in_r2scan_ev": {"mean": 1.9, "standard_deviation": 1.28, "sites": 6}}, {"charge": "+1", "sites_by_where_its_carriers_lie": {"on or beside the defect": 5, "some trapped elsewhere in the film": 1}, "sites_where_it_is_the_lowest_of_the_charges_tried_somewhere_in_the_gap": 2, "sites_by_unpaired_electrons": {"1": 6}, "sites_by_element_with_most_spin": {"Si": 6}, "the_guests_spin_and_bonds_are_of": "the 5 of these sites with no carrier elsewhere", "spin_on_the_added_H_where_the_state_has_unpaired_electrons": {"mean": 0.12, "standard_deviation": 0.02, "sites": 5}, "bonds_of_the_added_H": {"Si": {"mean_number": 1.2, "mean_length_angstrom": 1.54}}, "formation_energy_in_hse06_ev": {"mean": 2.04, "standard_deviation": 1.15, "sites": 6}, "formation_energy_in_r2scan_ev": {"mean": 2.78, "standard_deviation": 1.11, "sites": 6}}, {"charge": "0", "sites_by_where_its_carriers_lie": {"on or beside the defect": 6}, "sites_where_it_is_the_lowest_of_the_charges_tried_somewhere_in_the_gap": 6, "sites_by_unpaired_electrons": {"0": 6}, "bonds_of_the_added_H": {"Si": {"mean_number": 1.0, "mean_length_angstrom": 1.47}}, "formation_energy_in_hse06_ev": {"mean": 3.46, "standard_deviation": 0.59, "sites": 6}, "formation_energy_in_r2scan_ev": {"mean": 3.63, "standard_deviation": 0.57, "sites": 6}}, {"charge": "−1", "sites_by_where_its_carriers_lie": {"on or beside the defect": 4, "some trapped elsewhere in the film": 2}, "sites_where_it_is_the_lowest_of_the_charges_tried_somewhere_in_the_gap": 6, "sites_by_unpaired_electrons": {"1": 6}, "sites_by_element_with_most_spin": {"Si": 6}, "the_guests_spin_and_bonds_are_of": "the 4 of these sites with no carrier elsewhere", "spin_on_the_added_H_where_the_state_has_unpaired_electrons": {"mean": 0.07, "standard_deviation": 0.04, "sites": 4}, "bonds_of_the_added_H": {"Si": {"mean_number": 1.2, "mean_length_angstrom": 1.55}}, "formation_energy_in_hse06_ev": {"mean": 7.25, "standard_deviation": 0.69, "sites": 6}, "formation_energy_in_r2scan_ev": {"mean": 6.7, "standard_deviation": 0.67, "sites": 6}}], "film": {"cells": 6, "atoms_in_a_cell": {"N": 44, "O": 22, "Si": 44}, "atoms_of_all_its_cells_by_number_of_bonds_in_r2scan": {"N": {"2": 3, "3": 257, "4": 4}, "O": {"2": 128, "3": 4}, "Si": {"4": 259, "5": 5}}, "density_in_r2scan_rvv10_g_per_cm3": 2.84, "static_dielectric_constant_in_r2scan": 6.31, "electronic_dielectric_constant_in_r2scan": 3.33, "gap_in_hse06_ev": 4.68, "gap_in_r2scan_ev": 3.73, "cells_found_to_trap_one_hole_stably_with_nothing_added_in_hse06": "6 of 6", "level_of_that_hole_above_valence_edge_in_hse06_ev": {"mean": 0.44, "standard_deviation": 0.3, "sites": 6}, "cells_found_to_trap_one_electron_stably_with_nothing_added_in_hse06": "6 of 6", "level_of_that_electron_above_valence_edge_in_hse06_ev": {"mean": 3.75, "standard_deviation": 0.5, "sites": 6}}, "notes_on_the_results": {"warnings": ["In Si₃N₄, in both HSE06 and r²SCAN, a longer search lowered a few sites of defects in place of N by 2 eV or more, as the network rebonded about them, so these formation energies are the least settled."]}, "run_times": ["a batch of r²SCAN relaxations in our DFT code, 123 runs (110 atoms): 11 to 919 s each on 16 vCPUs (AMD EPYC).", "a batch of r²SCAN single points in our DFT code, 6 runs (110 atoms): 8 to 13 s each on 16 vCPUs (AMD EPYC).", "a batch of HSE06 relaxations in our DFT code, 43 runs (2 to 110 atoms): 13 to 743 s each on 16 vCPUs (AMD EPYC).", "a batch of HSE06 single points in our DFT code, 12 runs (110 atoms): 23 to 447 s each on 16 vCPUs (AMD EPYC)."]}